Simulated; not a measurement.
{"formula": "Tl4PuS4", "space_group": "C2/m", "property": "effective masses", "method": {"name": "r²SCAN+rVV10 without spin–orbit coupling or phonons, as the bare bands' conductivity masses, averaged over each edge's carriers at 300 K", "program": "Our DFT code and BoltzTraP2 26.3.1", "known_error": "We have no test on magnets or on bands as narrow as its electrons', whose masses depend strongly on the functional, and whose real carriers often hop as small polarons."}, "notes": ["A carrier's mass is the harmonic mean over directions.", "The distance to the next band is the least at one k-point, among the states within 0.1 eV of the edge.", "A density-of-states mass is that of one band with both spins which would hold as many carriers.", "The moments are held in their order, which a real crystal may have lost at 300 K. Another order, even of nearly the same energy, can halve or double a heavy mass.", "In reality an actinide's 5f bands are much changed by spin–orbit coupling and by correlation, which are left out, so the figures for any edge that is made of them are only a rough guide.", "Coordinates of k are in the reciprocal axes of the conventional cell.", "The remaining notes are on the crystal's structure and ground state.", "A partly filled 5f shell has several states in r²SCAN, and a calculation can end in one that is up to 0.1 eV per atom above the lowest, with another gap and another ranking of the magnetic orders.", "r²SCAN puts the filled 5f levels of plutonium too high and the empty ones too low, so the real gap may be much wider than r²SCAN's.", "r²SCAN+rVV10 can choose the wrong magnetic order, or give one to a crystal that really has none."], "caution": "Some of these results are doubtful; see the notes after them.", "structure": {"cell": {"a": 13.732, "b": 4.098, "c": 10.335, "beta": 121.5}, "sites": [["Tl", "4i", 0.1897, 0, 0.7637], ["Tl", "4i", 0.4182, 0, 0.601], ["Pu", "2a", 0, 0, 0], ["S", "4i", 0.1703, 0, 0.2896], ["S", "4i", 0.3969, 0, 0.0568]], "relaxed_in": "r²SCAN+rVV10", "starting_structure": "a calculated one from the Alexandria database"}, "values": {"electron_mass_mₑ": 6.3, "electron_masses_by_direction_mₑ": {"along b": 4.1, "at 13° from the normal to the bc plane": 5.3, "at 13° from c": 24}, "electron_mass_within_layers_mₑ": 5.2, "electron_density_of_states_mass_mₑ": 5.3, "effective_density_of_conduction_states_at_300_K_per_cm3": 3.1e+20, "conduction_bottom_at": "zone-boundary point k = (0.5, 0.5, 0)", "distance_to_the_next_conduction_band_of_its_spin_eV": 0.04, "distance_to_the_conduction_bottom_of_the_other_spin_eV": 1.05, "hole_mass_mₑ": 0.97, "hole_masses_by_direction_mₑ": {"at 4° from a": 0.62, "along b": 0.77, "at 4° from the normal to the ab plane": 5.8}, "hole_mass_within_layers_mₑ": 1.3, "hole_density_of_states_mass_mₑ": 0.83, "effective_density_of_valence_states_at_300_K_per_cm3": 1.9e+19, "valence_top_at": "Γ", "distance_to_the_next_valence_band_of_its_spin_eV": 0.2, "distance_to_the_valence_top_of_the_other_spin_eV": 0.23}, "ground_state": {"method": "r²SCAN+rVV10", "program": "our DFT code", "energy_above_hull_meV_per_atom": 0, "magnetic_order": "ferromagnetic", "kind_of_order_is_decided_in_this_method": false}, "repeats": [{"of": "a calculation of effective masses", "report": ["Carrier masses, on the structure that our DFT code relaxed, by BoltzTraP2 on VASP's bands in r²SCAN+rVV10 without spin–orbit coupling, whose gap is 0.43 eV. They are averaged over the carriers in all of a band edge's valleys at 300 K, with one relaxation time. Below, k is in the reciprocal axes of the conventional cell.", "Electrons, whose edge lies at the zone-boundary point k = (0.5, 0.5, 0): 3.98 mₑ along b, 5.61 at 12° from the normal to the bc plane and 25.1 at 12° from c, with a harmonic mean of 6.39. Within the layers the mass runs from 3.98 mₑ along b to 7.78 at 9° from the normal to the ab plane, with a harmonic mean of 5.27. Their density-of-states mass, that of one band with both spins which would hold as many carriers as all their valleys do, is 5.36 mₑ. At the edge's own wavevector, the next band of its spin lies 0.12 eV higher. Among the states within 0.1 eV of the edge, that vertical distance falls to about 0.03 eV. The other spin's edge lies about 1.05 eV higher.", "Holes, whose edge lies at Γ: 0.61 mₑ at 3° from a, 0.78 along b and 5.40 at 3° from the normal to the ab plane, with a harmonic mean of 0.97. Within the layers the mass runs from 0.78 mₑ along b to 4.96 at 9° from the normal to the ab plane, with a harmonic mean of 1.35. Their density-of-states mass, that of one band with both spins which would hold as many carriers as all their valleys do, is 0.80 mₑ. At the edge's own wavevector, the next band of its spin lies 0.28 eV lower. Among the states within 0.1 eV of the edge, that vertical distance falls to about 0.19 eV. The other spin's edge lies about 0.24 eV lower.", "Each run chooses its own uniform k-mesh, which here has 216 points, so part of any difference from another run may be the mesh's.", "In reality an actinide's 5f bands are much changed by spin–orbit coupling and by correlation, which are left out, so the figures for any edge that is made of them are only a rough guide."], "run_times": {"this_calculation": ["BoltzTraP2, band interpolation and Boltzmann transport (9 atoms, 8 bands, 579 irreducible k-points): 7 s on 4 vCPUs (AMD EPYC)."]}}], "notes_on_the_results": {"notes": ["The gap of these bands, 0.40 eV, is well under HSE06's, 0.94, so their edges may be other states than the real ones, or have other shapes.", "The remaining notes are on the crystal's structure and ground state.", "The ground state's moments on plutonium are the spins alone, without the orbital moments that spin–orbit coupling brings. The real moments on plutonium, and their order, may be quite different, or they may vanish.", "The magnetic order is undecided, since the lowest states are too close to rank with confidence."]}, "run_times": {"this_property": ["Our DFT code, r²SCAN+rVV10 single point with band energies, 5 runs (9 atoms, 180 k-points, spin-polarised): from 34 s (bands at 67 k-points) to 54 s (bands at 320 k-points) on 16 vCPUs, summing to 3.8 min.", "BoltzTraP2, band interpolation and Boltzmann transport (9 atoms, 8 bands, 575 irreducible k-points): 6 s on 4 vCPUs (AMD EPYC).", "Together these used 61 vCPU-minutes."]}}